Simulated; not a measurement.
{"formula": "Hf6Fe5Ni", "space_group": "Immm", "property": "altermagnetism and spin splitting", "method": {"name": "r²SCAN", "program": "dft", "known_error": "Its classing of a given order agreed with a second analysis for all 137 antiferromagnets in our tests, so it is as sure as the calculated order and structure."}, "notes": ["In the calculated order, spins are opposed in all of the Fe2–Fe3 pairs at 3.12 Å and in none of the Fe1–Fe2 pairs at 3.15 Å. An element's sites are numbered as they come in the structure. The real crystal's pattern can be another.", "The values leave out spin–orbit coupling.", "The remaining notes are on the crystal's structure and ground state.", "r²SCAN puts the magnetic metals Cr, Fe and Co too low in energy beside many of their compounds, so one that has been made can seem unstable, most of all where that element is among its competing phases.", "r²SCAN can give a metal moments that are too large, or that the real one lacks, and can choose the wrong order."], "structure": {"cell": {"a": 4.465, "b": 6.249, "c": 13.393}, "sites": [["Hf", "4g", 0, 0.2459, 0], ["Hf", "8l", 0, 0.252, 0.3319], ["Fe", "2b", 0, 0.5, 0.5], ["Fe", "4i", 0, 0, 0.1657], ["Fe", "4j", 0.5, 0, 0.3333], ["Ni", "2c", 0.5, 0.5, 0]], "relaxed_in": "r²SCAN", "starting_structure": "a calculated one from the Alexandria database"}, "values": {"is_altermagnet": false, "largest_spin_moment_within_a_sphere_μB": 1.26}, "ground_state": {"method": "r²SCAN", "program": "dft", "energy_above_hull_meV_per_atom": 67, "magnetic_order": "antiferromagnetic"}, "notes_on_the_results": {"notes": ["It isn't an altermagnet, since a translation takes one spin's atoms to the other's, which makes the two spins' bands the same at every k-point. None of the orders that were searched is one."]}}